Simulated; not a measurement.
{"formula": "Ba3MgNb2O9", "space_group": "P-3m1", "property": "relaxed structure and ground state", "method": {"name": "r²SCAN0", "program": "dft", "in_general": "The crystal is relaxed with density functional theory in a plane-wave PAW code, using r²SCAN0, a hybrid of r²SCAN with a quarter of exact exchange, with spin. DFT starts from a learned potential's guess (PET-MAD or PET-OMat) where that lies near the starting structure, and from the starting structure too where the guess goes far. A few collinear magnetic orders are tried wherever a moment survives, and the relaxation keeps the starting symmetry unless such an order lowers it. All this is at 0 K, for perfectly ordered crystals, without zero-point energy, spin–orbit coupling, a Hubbard U or long-range dispersion forces. Here r²SCAN relaxes each crystal first and searches its magnetic orders. r²SCAN0 then relaxes it again on a coarser k-mesh, and its energy is corrected to the usual mesh by the change that r²SCAN shows between the two. In HSE06, where we tested it, that leaves an error of about 2 meV per atom in an insulator, and up to 20 in a metal. Where both functionals give a crystal no moments and a gap of over 0.15 eV, and r²SCAN shows that the coarser mesh displaces its structure, that is corrected in the same way."}, "structure": {"cell": {"a": 5.752, "c": 7.061}, "sites": [["Ba", "1a", 0, 0, 0], ["Ba", "2d", "1/3", "2/3", 0.3337], ["Mg", "1b", 0, 0, 0.5], ["Nb", "2d", "1/3", "2/3", 0.8214], ["O", "3e", 0.5, 0, 0], ["O", "6i", 0.1724, 0.8276, 0.6752]], "relaxed_in": "r²SCAN0", "starting_structure": "a measured one from the Crystallography Open Database", "before_relaxation": {"space_group": "P-3m1", "cell": {"a": 5.775, "c": 7.088}, "sites": [["Ba", "1a", 0, 0, 0], ["Ba", "2d", "1/3", "2/3", 0.3319], ["Mg", "1b", 0, 0, 0.5], ["Nb", "2d", "1/3", "2/3", 0.8208], ["O", "3e", 0.5, 0, 0], ["O", "6i", 0.1706, 0.8294, 0.6743]]}}, "values": {"volume_Å3_per_atom": 13.49, "density_g_per_cm3": 6.29, "formation_energy_eV_per_atom": -3.249, "band_gap_eV": 5.46, "least_direct_gap_eV": 5.68, "magnetic_order": "none"}, "measured": ["Measured at an unlisted temperature: a = 5.775 Å and c = 7.088 Å (Lufaso, Chemistry of Materials, 2004; COD 4000398). The relaxed volume is 1.2% smaller. In the measured cell, the relaxed fractional coordinates put every atom within 0.02 Å of its measured place."], "notes_on_the_results": {"notes": ["Relaxed Ba₃MgNb₂O₉: space group P-3m1, 15 atoms in the primitive cell, 13.49 Å³ per atom, 6.29 g/cm³", "Neighbours: Ba1 has 12 O (6 at 2.87 and 6 at 2.88 Å) [BaO₁₂ cuboctahedron]. Ba2 has 12 O (9 at 2.88 and 3 at 2.90 Å) [BaO₁₂ cuboctahedron]. Mg has 6 O at 2.12 Å [MgO₆ octahedron]. Nb has 6 O (3 at 1.91 and 3 at 2.08 Å) [NbO₆ octahedron, angles 87 to 93°]. O1 has 2 Nb at 2.08 Å (180° apart) and 4 Ba at 2.88 Å. O2 has 1 Nb at 1.91 Å, 1 Mg at 2.12 Å and 4 Ba (1 at 2.87, 2 at 2.88 and 1 at 2.90 Å). The shortest Ba–Nb distance is 3.44 Å and Ba–Mg 3.52 Å.", "Formation energy: −3.249 eV per atom, from bcc Ba (space group Im-3m), hcp Mg (space group P6_3/mmc), bcc Nb (space group Im-3m) and O₂ molecules.", "Magnetism: no moments.", "r²SCAN had relaxed the crystal to 13.72 Å³ per atom.", "Band gap (r²SCAN0): 5.46 eV, indirect, from A to Γ. The least direct gap is 5.68 eV, at a point near k = (0, 0, 0.1). On this structure r²SCAN's gap is 3.40 eV, and its least direct gap is 3.60 eV. Here k is in the reciprocal axes of the conventional cell."]}, "run_times": {"this_calculation": ["r²SCAN single point, 4 runs (15 atoms): from 6 s (18 k-points) to 14 s (243 k-points) on 4 vCPUs (Intel Xeon), summing to 43 s.", "r²SCAN relaxation (15 atoms, 4×4×4 k-mesh, 5 steps): 13 s on 4 vCPUs (Intel Xeon).", "r²SCAN0 relaxation (15 atoms, 18 k-points, 6 steps): 26 s on 16 vCPUs (AMD EPYC).", "r²SCAN single point with band energies, 3 runs (15 atoms, 4×4×4 k-mesh): from 6 s (bands at 7 k-points) to 9 s (bands at 39 k-points) on 4 vCPUs (Intel Xeon), summing to 21 s.", "r²SCAN0 single point with band energies (15 atoms, 36 k-points, bands at 2 k-points): 23 s on 16 vCPUs (AMD EPYC).", "Together these used 18 vCPU-minutes."]}}